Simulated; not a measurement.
{"formula": "Tl2Cr2VSe6", "space_group": "C2/m", "property": "plasma frequency and Fermi velocity", "method": {"name": "r²SCAN", "program": "The DFT code and BoltzTraP2 26.3.1", "known_error": "In our tests on 28 metals, its plasma frequencies missed the measured ones by 13% in the median and were mostly too high, most of all in the magnets Fe and FeSn, at 1.7 and 2.6 times the measured."}, "notes": ["BoltzTraP2 interpolated the bands from 639 irreducible k-points. The sums over the Fermi surface are at 300 K, without spin–orbit coupling. The plasma frequency is Drude's, unscreened. All electrons are taken to have one mean free path λ, which isn't calculated. Correlations that make electrons heavier are left out.", "These are the figures of the magnetic order that is given, and can change much with that order.", "The remaining notes are on the crystal's structure and ground state.", "Without a U, r²SCAN can turn an insulating sulfide or selenide with moments into a metal, as r²SCAN did GaV₄S₈ in our tests, though most such metals had no gap in HSE06 either.", "r²SCAN can give a metal moments that are too large, or that the real one lacks, and can choose the wrong order."], "structure": {"cell": {"a": 6.458, "b": 11.02, "c": 7.875, "beta": 105.94}, "sites": [["Tl", "4g", 0, 0.1643, 0], ["Cr", "4h", 0, 0.3288, 0.5], ["V", "2c", 0, 0, 0.5], ["Se", "4i", 0.2758, 0, 0.3187], ["Se", "8j", 0.232, 0.165, 0.685]], "relaxed_in": "r²SCAN", "starting_structure": "a calculated one from the Alexandria database"}, "values": {"plasma_frequency_eV": 1.56, "rms_fermi_velocity_1e5_m_per_s": 2.83, "resistivity_times_mean_free_path_1e-16_ohm_m2": 62.7, "lowest_plasma_frequency_eV": 1.26, "highest_plasma_frequency_eV": 1.74, "resistivity_times_mean_free_path_along_best_axis_1e-16_ohm_m2": 51.0, "resistivity_times_mean_free_path_along_worst_axis_1e-16_ohm_m2": 110, "spin_polarisation_of_current_percent": 43}, "ground_state": {"method": "r²SCAN", "program": "dft", "energy_above_hull_meV_per_atom": 33, "magnetic_order": "ferromagnetic"}, "notes_on_the_results": {"notes": ["The plasma frequency is 1.74 eV at 7° from [10−1], 1.65 along b and 1.26 at 18° from [101], with a root mean square of 1.56.", "The resistivity times λ is 51.0 × 10⁻¹⁶ Ω m² at 6° from [10−1], 52.2 along b and 110 at 6° from [101], with a harmonic mean of 62.7.", "The mean plasma frequency is 1.32 eV for the majority spin and 0.83 eV for the minority spin, which add in squares. In these sums the two spins have 0.25 and 0.03 states per eV and atom, with root-mean-square velocities of 2.55 and 4.47 × 10⁵ m/s. With one relaxation time, the current's spin polarisation is 43%, in favour of the majority spin."]}, "run_times": {"this_property": ["r²SCAN single point with band energies, 5 runs (11 atoms, 384 k-points, spin-polarised): from 69 s (bands at 88 k-points) to 2.2 min (bands at 639 k-points) on 16 vCPUs (Intel Xeon), summing to 9.4 min.", "BoltzTraP2, band interpolation and Boltzmann transport, 3 runs (11 atoms, 9 bands): from 3 s (223 irreducible k-points) to 6 s (639 irreducible k-points) on 4 vCPUs, summing to 13 s.", "Together these used 2.5 vCPU-hours."]}}